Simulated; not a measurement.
{"material": "amorphous La₀.₇B₀.₃O₁.₀₉N₀.₂₇ on 4H-SiC", "family": "amorphous insulators on GaN and silicon carbide", "design": {"channel": "4H-SiC", "host": "La", "guest": "B", "share": 0.3, "nitrogen": 0.2}, "what": "one periodic stack of amorphous La₀.₇B₀.₃O₁.₀₉N₀.₂₇ and 4H-SiC(0001), with two interfaces", "formula": "La28B12C120H24N12O54Si120", "method": "Quenched from the melt with the learned potential PET-MAD, and partly relaxed in r²SCAN with the channel's inner planes held. The barriers use this stack's line-up, HSE06 edges for the channel, and dielectric-dependent PBE0 edges for the vibrating glass. The channel is two mirrored halves, whose backs are capped with hydrogen and face each other across a gap.", "check_against_measurements": {"summary": "Barriers for holes were compared with 18 photoemission values from three groups, mostly of simple oxides on GaN. A change of insulator within one group's values was 0.63 eV off, against 1.03 eV for predicting no change, but among the metal oxides alone it was hardly better than predicting no change. Barriers for electrons failed the same check (1.6 eV off, no better than no change), and oxynitrides, the interface's own dipole and the other properties are unchecked.", "properties": {"barrier for holes": {"bar": "missed, with an error in a change of 0.63 eV, where 0.5 was allowed and predicting no change gives 1.03", "least_change_taken_as_resolved": "0.65 eV"}}, "failed": {"barrier for electrons": "an error in a change of 1.63 eV, against a bar of 0.50 and 1.60 for predicting no change"}}, "known_limit": "Against 12 measured cases on GaN and SiC, ten of this method's conduction edges were within about 0.8 eV, as often high as low. MgO's was about 3 eV too low, and that of an oxide of Al and Ti 1.5 eV too high. So a change in the barrier for electrons between insulators was no better than predicting none.", "caveats": ["By our own rule, a cell is partly crystallised if its cations' strongest Bragg peak is over half a perfect crystal's. Glassy ones have 0.15 to 0.4 of it, and some lie between.", "The hybrid's gaps of these glasses can miss those of real films by about 2 eV either way. Silica's is 9.9 eV against a measured 8.9 (Afanas'ev and Stesmans, 2000), and MgO's barriers on GaN are 2.3 eV for holes and 0.1 for electrons, against a measured 1.2 and 2.8 (Supardan and colleagues, 2019)."], "quench_ps": 13.8, "partly_crystallised": false, "strongest_bragg_peak_of_the_cations": 0.232, "barriers_ev": {"electrons": 0.995, "holes": 0.269}, "r2scan_gap_at_one_k_point_ev": 1.518, "largest_force_left_ev_angstrom": 0.071, "structure_from_learned_potential": {"lattice_angstrom": [[9.228, 5.328, 0.0], [-9.228, 5.328, 0.0], [0.0, 0.0, 46.266]], "sites_fractional": [["Si", 0.9968, 0.4989, 0.5932], ["Si", 0.1676, 0.8315, 0.5925], ["Si", 1.0, 0.0013, 0.5897], ["Si", 0.1622, 0.3334, 0.5939], ["Si", 0.3334, 0.665, 0.5935], ["Si", 0.3298, 0.1638, 0.5943], ["Si", 0.4992, 0.4979, 0.5943], ["Si", 0.6678, 0.8309, 0.5899], ["Si", 0.4993, 0.9949, 0.5922], ["Si", 0.6653, 0.3329, 0.593], ["Si", 0.8347, 0.6764, 0.5919], ["Si", 0.8299, 0.164, 0.5916], ["C", 0.1663, 0.6645, 0.5792], ["C", 0.3333, 0.9996, 0.5794], ["C", 0.168, 0.1699, 0.579], ["C", 0.3325, 0.4982, 0.5799], ["C", 0.4999, 0.8303, 0.5784], ["C", 0.4972, 0.3307, 0.5799], ["C", 0.6638, 0.6633, 0.5779], ["C", 0.8324, 0.9989, 0.5774], ["C", 0.6639, 0.1657, 0.5786], ["C", 0.8319, 0.5033, 0.5797], ["C", 0.0036, 0.8354, 0.5776], ["C", 0.9973, 0.3328, 0.5789], ["Si", 0.1665, 0.666, 0.5383], ["Si", 0.3334, 0.0004, 0.5384], ["Si", 0.167, 0.1672, 0.5381], ["Si", 0.3331, 0.4996, 0.5387], ["Si", 0.4995, 0.8324, 0.5378], ["Si", 0.4991, 0.3327, 0.5387], ["Si", 0.6655, 0.6652, 0.5376], ["Si", 0.8335, 0.9999, 0.5372], ["Si", 0.6659, 0.1667, 0.538], ["Si", 0.8331, 0.5006, 0.5385], ["Si", 0.0008, 0.8338, 0.5374], ["Si", 0.9999, 0.3337, 0.5382], ["C", 0.1667, 0.5, 0.5244], ["C", 0.3333, 0.8333, 0.5244], ["C", 0.1667, 1.0, 0.5244], ["C", 0.3333, 0.3333, 0.5244], ["C", 0.5, 0.6667, 0.5244], ["C", 0.5, 0.1667, 0.5244], ["C", 0.6667, 0.5, 0.5244], ["C", 0.8333, 0.8333, 0.5244], ["C", 0.6667, 1.0, 0.5244], ["C", 0.8333, 0.3333, 0.5244], ["C", 0.0, 0.6667, 0.5244], ["C", 0.0, 0.1667, 0.5244], ["Si", 0.1667, 0.5, 0.4835], ["Si", 0.3333, 0.8333, 0.4835], ["Si", 0.1667, 1.0, 0.4835], ["Si", 0.3333, 0.3333, 0.4835], ["Si", 0.5, 0.6667, 0.4835], ["Si", 0.5, 0.1667, 0.4835], ["Si", 0.6667, 0.5, 0.4835], ["Si", 0.8333, 0.8333, 0.4835], ["Si", 0.6667, 1.0, 0.4835], ["Si", 0.8333, 0.3333, 0.4835], ["Si", 0.0, 0.6667, 0.4835], ["Si", 0.0, 0.1667, 0.4835], ["C", 0.1667, 0.6667, 0.4698], ["C", 0.3333, 0.0, 0.4698], ["C", 0.1667, 0.1667, 0.4698], ["C", 0.3333, 0.5, 0.4698], ["C", 0.5, 0.8333, 0.4698], ["C", 0.5, 0.3333, 0.4698], ["C", 0.6667, 0.6667, 0.4698], ["C", 0.8333, 0.0, 0.4698], ["C", 0.6667, 0.1667, 0.4698], ["C", 0.8333, 0.5, 0.4698], ["C", 0.0, 0.8333, 0.4698], ["C", 0.0, 0.3333, 0.4698], ["Si", 0.1667, 0.6667, 0.429], ["Si", 0.3333, 0.0, 0.429], ["Si", 0.1667, 0.1667, 0.429], ["Si", 0.3333, 0.5, 0.429], ["Si", 0.5, 0.8333, 0.429], ["Si", 0.5, 0.3333, 0.429], ["Si", 0.6667, 0.6667, 0.429], ["Si", 0.8333, 0.0, 0.429], ["Si", 0.6667, 0.1667, 0.429], ["Si", 0.8333, 0.5, 0.429], ["Si", 0.0, 0.8333, 0.429], ["Si", 0.0, 0.3333, 0.429], ["C", 1.0, 0.5, 0.4156], ["C", 0.1667, 0.8333, 0.4156], ["C", 0.0, 0.0, 0.4156], ["C", 0.1667, 0.3333, 0.4156], ["C", 0.3333, 0.6667, 0.4156], ["C", 0.3333, 0.1667, 0.4156], ["C", 0.5, 0.5, 0.4156], ["C", 0.6667, 0.8333, 0.4156], ["C", 0.5, 1.0, 0.4156], ["C", 0.6667, 0.3333, 0.4156], ["C", 0.8333, 0.6667, 0.4156], ["C", 0.8333, 0.1667, 0.4156], ["Si", 1.0, 0.5, 0.3746], ["Si", 0.1667, 0.8333, 0.3746], ["Si", 0.0, 0.0, 0.3746], ["Si", 0.1667, 0.3333, 0.3746], ["Si", 0.3333, 0.6667, 0.3746], ["Si", 0.3333, 0.1667, 0.3746], ["Si", 0.5, 0.5, 0.3746], ["Si", 0.6667, 0.8333, 0.3746], ["Si", 0.5, 1.0, 0.3746], ["Si", 0.6667, 0.3333, 0.3746], ["Si", 0.8333, 0.6667, 0.3746], ["Si", 0.8333, 0.1667, 0.3746], ["C", 0.1667, 0.6667, 0.361], ["C", 0.3333, 0.0, 0.361], ["C", 0.1667, 0.1667, 0.361], ["C", 0.3333, 0.5, 0.361], ["C", 0.5, 0.8333, 0.361], ["C", 0.5, 0.3333, 0.361], ["C", 0.6667, 0.6667, 0.361], ["C", 0.8333, 0.0, 0.361], ["C", 0.6667, 0.1667, 0.361], ["C", 0.8333, 0.5, 0.361], ["C", 0.0, 0.8333, 0.361], ["C", 0.0, 0.3333, 0.361], ["H", 0.1667, 0.6667, 0.3379], ["H", 0.3333, 0.0, 0.3379], ["H", 0.1667, 0.1667, 0.3379], ["H", 0.3333, 0.5, 0.3379], ["H", 0.5, 0.8333, 0.3379], ["H", 0.5, 0.3333, 0.3379], ["H", 0.6667, 0.6667, 0.3379], ["H", 0.8333, 0.0, 0.3379], ["H", 0.6667, 0.1667, 0.3379], ["H", 0.8333, 0.5, 0.3379], ["H", 0.0, 0.8333, 0.3379], ["H", 0.0, 0.3333, 0.3379], ["Si", 0.0004, 0.5019, 0.9999], ["Si", 0.1695, 0.8298, 0.9983], ["Si", 0.0049, 0.0018, 0.9992], ["Si", 0.1669, 0.3351, 0.9974], ["Si", 0.3344, 0.6706, 0.0008], ["Si", 0.3357, 0.1687, 0.9984], ["Si", 0.4975, 0.5025, 0.9991], ["Si", 0.6722, 0.8374, 0.0], ["Si", 0.5012, 0.0042, 0.9988], ["Si", 0.6686, 0.3354, 0.0017], ["Si", 0.8298, 0.6718, 0.0009], ["Si", 0.8321, 0.1607, 0.0027], ["C", 0.1662, 0.6661, 0.0147], ["C", 0.3333, 0.0011, 0.0127], ["C", 0.1695, 0.17, 0.0126], ["C", 0.332, 0.5005, 0.0132], ["C", 0.505, 0.8385, 0.0131], ["C", 0.4999, 0.3358, 0.0132], ["C", 0.6637, 0.6679, 0.0139], ["C", 0.8377, 0.9989, 0.015], ["C", 0.6678, 0.1679, 0.0143], ["C", 0.8344, 0.5056, 0.0134], ["C", 0.0024, 0.8337, 0.0127], ["C", 0.9992, 0.3326, 0.0128], ["Si", 0.1664, 0.6667, 0.0546], ["Si", 0.3329, 0.9999, 0.0537], ["Si", 0.1674, 0.1675, 0.0537], ["Si", 0.3327, 0.4995, 0.0539], ["Si", 0.501, 0.8345, 0.054], ["Si", 0.4999, 0.3335, 0.0542], ["Si", 0.6656, 0.6669, 0.0545], ["Si", 0.8343, 0.9994, 0.055], ["Si", 0.6663, 0.1668, 0.0548], ["Si", 0.8334, 0.501, 0.0544], ["Si", 0.0009, 0.8335, 0.0539], ["Si", 0.0008, 0.3336, 0.0541], ["C", 0.1667, 0.5, 0.0679], ["C", 0.3333, 0.8333, 0.0679], ["C", 0.1667, 1.0, 0.0679], ["C", 0.3333, 0.3333, 0.0679], ["C", 0.5, 0.6667, 0.0679], ["C", 0.5, 0.1667, 0.0679], ["C", 0.6667, 0.5, 0.0679], ["C", 0.8333, 0.8333, 0.0679], ["C", 0.6667, 1.0, 0.0679], ["C", 0.8333, 0.3333, 0.0679], ["C", 0.0, 0.6667, 0.0679], ["C", 0.0, 0.1667, 0.0679], ["Si", 0.1667, 0.5, 0.1088], ["Si", 0.3333, 0.8333, 0.1088], ["Si", 0.1667, 1.0, 0.1088], ["Si", 0.3333, 0.3333, 0.1088], ["Si", 0.5, 0.6667, 0.1088], ["Si", 0.5, 0.1667, 0.1088], ["Si", 0.6667, 0.5, 0.1088], ["Si", 0.8333, 0.8333, 0.1088], ["Si", 0.6667, 1.0, 0.1088], ["Si", 0.8333, 0.3333, 0.1088], ["Si", 0.0, 0.6667, 0.1088], ["Si", 0.0, 0.1667, 0.1088], ["C", 0.1667, 0.6667, 0.1225], ["C", 0.3333, 0.0, 0.1225], ["C", 0.1667, 0.1667, 0.1225], ["C", 0.3333, 0.5, 0.1225], ["C", 0.5, 0.8333, 0.1225], ["C", 0.5, 0.3333, 0.1225], ["C", 0.6667, 0.6667, 0.1225], ["C", 0.8333, 0.0, 0.1225], ["C", 0.6667, 0.1667, 0.1225], ["C", 0.8333, 0.5, 0.1225], ["C", 0.0, 0.8333, 0.1225], ["C", 0.0, 0.3333, 0.1225], ["Si", 0.1667, 0.6667, 0.1633], ["Si", 0.3333, 0.0, 0.1633], ["Si", 0.1667, 0.1667, 0.1633], ["Si", 0.3333, 0.5, 0.1633], ["Si", 0.5, 0.8333, 0.1633], ["Si", 0.5, 0.3333, 0.1633], ["Si", 0.6667, 0.6667, 0.1633], ["Si", 0.8333, 0.0, 0.1633], ["Si", 0.6667, 0.1667, 0.1633], ["Si", 0.8333, 0.5, 0.1633], ["Si", 0.0, 0.8333, 0.1633], ["Si", 0.0, 0.3333, 0.1633], ["C", 1.0, 0.5, 0.1768], ["C", 0.1667, 0.8333, 0.1768], ["C", 0.0, 0.0, 0.1768], ["C", 0.1667, 0.3333, 0.1768], ["C", 0.3333, 0.6667, 0.1768], ["C", 0.3333, 0.1667, 0.1768], ["C", 0.5, 0.5, 0.1768], ["C", 0.6667, 0.8333, 0.1768], ["C", 0.5, 1.0, 0.1768], ["C", 0.6667, 0.3333, 0.1768], ["C", 0.8333, 0.6667, 0.1768], ["C", 0.8333, 0.1667, 0.1768], ["Si", 1.0, 0.5, 0.2177], ["Si", 0.1667, 0.8333, 0.2177], ["Si", 0.0, 0.0, 0.2177], ["Si", 0.1667, 0.3333, 0.2177], ["Si", 0.3333, 0.6667, 0.2177], ["Si", 0.3333, 0.1667, 0.2177], ["Si", 0.5, 0.5, 0.2177], ["Si", 0.6667, 0.8333, 0.2177], ["Si", 0.5, 1.0, 0.2177], ["Si", 0.6667, 0.3333, 0.2177], ["Si", 0.8333, 0.6667, 0.2177], ["Si", 0.8333, 0.1667, 0.2177], ["C", 0.1667, 0.6667, 0.2313], ["C", 0.3333, 0.0, 0.2313], ["C", 0.1667, 0.1667, 0.2313], ["C", 0.3333, 0.5, 0.2313], ["C", 0.5, 0.8333, 0.2313], ["C", 0.5, 0.3333, 0.2313], ["C", 0.6667, 0.6667, 0.2313], ["C", 0.8333, 0.0, 0.2313], ["C", 0.6667, 0.1667, 0.2313], ["C", 0.8333, 0.5, 0.2313], ["C", 0.0, 0.8333, 0.2313], ["C", 0.0, 0.3333, 0.2313], ["H", 0.1667, 0.6667, 0.2544], ["H", 0.3333, 0.0, 0.2544], ["H", 0.1667, 0.1667, 0.2544], ["H", 0.3333, 0.5, 0.2544], ["H", 0.5, 0.8333, 0.2544], ["H", 0.5, 0.3333, 0.2544], ["H", 0.6667, 0.6667, 0.2544], ["H", 0.8333, 0.0, 0.2544], ["H", 0.6667, 0.1667, 0.2544], ["H", 0.8333, 0.5, 0.2544], ["H", 0.0, 0.8333, 0.2544], ["H", 0.0, 0.3333, 0.2544], ["La", 0.7807, 0.5086, 0.8164], ["B", 0.2225, 0.706, 0.9518], ["O", 0.6084, 0.2501, 0.7165], ["B", 0.5196, 0.5807, 0.7985], ["N", 0.8381, 0.716, 0.628], ["O", 0.4956, 0.5049, 0.9638], ["O", 0.1613, 0.3336, 0.962], ["B", 0.0228, 0.7878, 0.7091], ["O", 0.9136, 0.9064, 0.8505], ["O", 0.9729, 0.7493, 0.805], ["La", 0.7648, 0.5298, 0.6619], ["O", 0.9166, 0.45, 0.6848], ["O", 0.5518, 0.4298, 0.7013], ["N", 0.7057, 0.8563, 0.9625], ["N", 0.1756, 0.8069, 0.9616], ["O", 0.5293, 0.2968, 0.818], ["O", 0.3365, 0.6681, 0.6287], ["La", 0.8643, 0.9059, 0.7979], ["N", 0.7374, 0.0394, 0.921], ["La", 0.3209, 0.3605, 0.6654], ["B", 0.281, 0.0111, 0.7027], ["B", 0.0992, 0.5549, 0.8426], ["O", 0.6805, 0.8266, 0.6257], ["N", 0.2087, 0.6901, 0.8489], ["O", 0.6533, 0.6666, 0.8124], ["La", 0.2683, 0.2274, 0.7988], ["N", 0.4788, 0.8904, 0.8396], ["La", 0.932, 0.3144, 0.9304], ["La", 0.8584, 0.4334, 0.733], ["O", 0.1949, 0.6667, 0.9218], ["B", 0.6374, 0.9631, 0.8426], ["B", 0.6544, 0.9433, 0.8981], ["O", 0.1531, 0.3293, 0.6289], ["O", 0.0038, 0.7377, 0.6807], ["O", 0.8146, 0.1283, 0.9675], ["La", 0.3454, 0.5465, 0.9268], ["B", 0.5026, 0.2834, 0.709], ["O", 0.0729, 0.1495, 0.679], ["O", 0.4978, 0.4934, 0.9004], ["O", 0.0239, 0.1696, 0.8099], ["O", 0.285, 0.0008, 0.8093], ["N", 0.3256, 0.6777, 0.9647], ["La", 0.535, 0.0946, 0.8008], ["La", 0.3062, 0.5682, 0.7397], ["O", 0.4321, 0.9568, 0.7605], ["O", 0.5037, 0.4961, 0.6296], ["La", 0.1546, 0.6431, 0.6624], ["O", 0.9891, 0.4956, 0.6284], ["O", 0.5185, 0.5941, 0.7681], ["La", 0.6822, 0.7171, 0.8722], ["La", 0.0694, 0.9522, 0.6536], ["O", 0.4439, 0.1833, 0.9046], ["La", 0.4565, 0.3244, 0.8641], ["O", 0.5112, 0.0212, 0.9641], ["O", 0.3339, 0.9339, 0.6872], ["N", 0.9893, 0.4292, 0.8356], ["La", 0.1649, 0.1199, 0.9282], ["La", 0.1297, 0.9075, 0.8496], ["La", 0.9787, 0.6889, 0.9258], ["O", 0.7164, 0.0246, 0.8174], ["B", 0.7424, 0.9998, 0.9496], ["O", 0.8026, 0.9297, 0.7468], ["La", 0.9765, 0.1587, 0.8586], ["O", 0.896, 0.2345, 0.7312], ["O", 0.6703, 0.0535, 0.6816], ["O", 0.5235, 0.813, 0.9028], ["O", 0.1027, 0.5688, 0.7574], ["La", 0.9244, 0.2467, 0.6665], ["La", 0.9958, 0.3388, 0.7863], ["O", 0.1028, 0.2824, 0.9024], ["O", 0.0921, 0.0181, 0.772], ["O", 0.9904, 0.499, 0.965], ["O", 0.3997, 0.4838, 0.8135], ["La", 0.1637, 0.8445, 0.7691], ["O", 0.4965, 0.9761, 0.6271], ["N", 0.1379, 0.9303, 0.7157], ["O", 0.8104, 0.4367, 0.9186], ["O", 0.1636, 0.8281, 0.6276], ["O", 0.0112, 0.9986, 0.9642], ["O", 0.7698, 0.3254, 0.7805], ["O", 0.1925, 0.3314, 0.7578], ["La", 0.6414, 0.0271, 0.7316], ["O", 0.3471, 0.1788, 0.9631], ["N", 0.7102, 0.9829, 0.8691], ["O", 0.2636, 0.5233, 0.6893], ["B", 0.3488, 0.7837, 0.8447], ["O", 0.6638, 0.331, 0.6284], ["La", 0.6857, 0.7019, 0.7259], ["La", 0.5308, 0.8102, 0.6654], ["B", 0.748, 0.7624, 0.6425], ["O", 0.8186, 0.1488, 0.6259], ["O", 0.3168, 0.1542, 0.6301], ["La", 0.5851, 0.373, 0.9361], ["O", 0.8086, 0.6837, 0.9649], ["O", 0.7131, 0.5283, 0.8604], ["O", 0.9215, 0.6999, 0.7295], ["O", 0.2113, 0.1618, 0.8511], ["O", 0.1511, 0.9155, 0.9017], ["O", 0.79, 0.7687, 0.9201], ["N", 0.7254, 0.7505, 0.6728], ["B", 0.765, 0.7741, 0.9486], ["La", 0.3964, 0.9509, 0.9217], ["N", 0.3561, 0.1721, 0.702], ["La", 0.0518, 0.116, 0.7306], ["La", 0.5179, 0.135, 0.6607], ["O", 0.5212, 0.7762, 0.7162]]}, "structure_after_r2scan": {"lattice_angstrom": [[9.228, 5.328, 0.0], [-9.228, 5.328, 0.0], [0.0, 0.0, 46.266]], "sites_fractional": [["Si", 0.996, 0.4985, 0.593], ["Si", 0.17, 0.8306, 0.5924], ["Si", 0.9993, 0.9998, 0.583], ["Si", 0.1616, 0.3347, 0.5941], ["Si", 0.3333, 0.6641, 0.5933], ["Si", 0.332, 0.1625, 0.5943], ["Si", 0.4986, 0.4966, 0.5942], ["Si", 0.6653, 0.8284, 0.5902], ["Si", 0.4998, 0.9944, 0.5923], ["Si", 0.6649, 0.3319, 0.5929], ["Si", 0.8332, 0.6756, 0.5921], ["Si", 0.8307, 0.1652, 0.5921], ["C", 0.1661, 0.6637, 0.579], ["C", 0.3338, 0.9988, 0.5792], ["C", 0.167, 0.1683, 0.5796], ["C", 0.332, 0.4971, 0.5798], ["C", 0.4999, 0.8299, 0.5784], ["C", 0.4968, 0.3297, 0.5797], ["C", 0.6632, 0.6628, 0.5779], ["C", 0.8313, 0.9978, 0.5776], ["C", 0.6648, 0.1652, 0.5787], ["C", 0.8313, 0.5033, 0.5797], ["C", 0.0041, 0.8345, 0.5776], ["C", 0.9971, 0.3325, 0.5789], ["Si", 0.167, 0.6659, 0.5384], ["Si", 0.3342, 0.0002, 0.5384], ["Si", 0.1679, 0.168, 0.5374], ["Si", 0.333, 0.4998, 0.5388], ["Si", 0.4993, 0.8319, 0.5379], ["Si", 0.4994, 0.3324, 0.5387], ["Si", 0.6648, 0.6644, 0.5378], ["Si", 0.8322, 0.9997, 0.5366], ["Si", 0.6661, 0.167, 0.5382], ["Si", 0.8324, 0.5004, 0.5386], ["Si", 0.001, 0.8327, 0.5367], ["Si", 0.9998, 0.3341, 0.5383], ["C", 0.1667, 0.5, 0.5244], ["C", 0.3333, 0.8333, 0.5244], ["C", 0.1667, 1.0, 0.5244], ["C", 0.3333, 0.3333, 0.5244], ["C", 0.5, 0.6667, 0.5244], ["C", 0.5, 0.1667, 0.5244], ["C", 0.6667, 0.5, 0.5244], ["C", 0.8333, 0.8333, 0.5244], ["C", 0.6667, 1.0, 0.5244], ["C", 0.8333, 0.3333, 0.5244], ["C", 0.0, 0.6667, 0.5244], ["C", 0.0, 0.1667, 0.5244], ["Si", 0.1667, 0.5, 0.4835], ["Si", 0.3333, 0.8333, 0.4835], ["Si", 0.1667, 1.0, 0.4835], ["Si", 0.3333, 0.3333, 0.4835], ["Si", 0.5, 0.6667, 0.4835], ["Si", 0.5, 0.1667, 0.4835], ["Si", 0.6667, 0.5, 0.4835], ["Si", 0.8333, 0.8333, 0.4835], ["Si", 0.6667, 1.0, 0.4835], ["Si", 0.8333, 0.3333, 0.4835], ["Si", 0.0, 0.6667, 0.4835], ["Si", 0.0, 0.1667, 0.4835], ["C", 0.1667, 0.6667, 0.4698], ["C", 0.3333, 0.0, 0.4698], ["C", 0.1667, 0.1667, 0.4698], ["C", 0.3333, 0.5, 0.4698], ["C", 0.5, 0.8333, 0.4698], ["C", 0.5, 0.3333, 0.4698], ["C", 0.6667, 0.6667, 0.4698], ["C", 0.8333, 0.0, 0.4698], ["C", 0.6667, 0.1667, 0.4698], ["C", 0.8333, 0.5, 0.4698], ["C", 0.0, 0.8333, 0.4698], ["C", 0.0, 0.3333, 0.4698], ["Si", 0.1667, 0.6667, 0.429], ["Si", 0.3333, 0.0, 0.429], ["Si", 0.1667, 0.1667, 0.429], ["Si", 0.3333, 0.5, 0.429], ["Si", 0.5, 0.8333, 0.429], ["Si", 0.5, 0.3333, 0.429], ["Si", 0.6667, 0.6667, 0.429], ["Si", 0.8333, 0.0, 0.429], ["Si", 0.6667, 0.1667, 0.429], ["Si", 0.8333, 0.5, 0.429], ["Si", 0.0, 0.8333, 0.429], ["Si", 0.0, 0.3333, 0.429], ["C", 1.0, 0.5, 0.4156], ["C", 0.1667, 0.8333, 0.4156], ["C", 0.0, 0.0, 0.4156], ["C", 0.1667, 0.3333, 0.4156], ["C", 0.3333, 0.6667, 0.4156], ["C", 0.3333, 0.1667, 0.4156], ["C", 0.5, 0.5, 0.4156], ["C", 0.6667, 0.8333, 0.4156], ["C", 0.5, 1.0, 0.4156], ["C", 0.6667, 0.3333, 0.4156], ["C", 0.8333, 0.6667, 0.4156], ["C", 0.8333, 0.1667, 0.4156], ["Si", 1.0, 0.5, 0.3746], ["Si", 0.1667, 0.8333, 0.3746], ["Si", 0.0, 0.0, 0.3746], ["Si", 0.1667, 0.3333, 0.3746], ["Si", 0.3333, 0.6667, 0.3746], ["Si", 0.3333, 0.1667, 0.3746], ["Si", 0.5, 0.5, 0.3746], ["Si", 0.6667, 0.8333, 0.3746], ["Si", 0.5, 1.0, 0.3746], ["Si", 0.6667, 0.3333, 0.3746], ["Si", 0.8333, 0.6667, 0.3746], ["Si", 0.8333, 0.1667, 0.3746], ["C", 0.1667, 0.6667, 0.361], ["C", 0.3333, 0.0, 0.361], ["C", 0.1667, 0.1667, 0.361], ["C", 0.3333, 0.5, 0.361], ["C", 0.5, 0.8333, 0.361], ["C", 0.5, 0.3333, 0.361], ["C", 0.6667, 0.6667, 0.361], ["C", 0.8333, 0.0, 0.361], ["C", 0.6667, 0.1667, 0.361], ["C", 0.8333, 0.5, 0.361], ["C", 0.0, 0.8333, 0.361], ["C", 0.0, 0.3333, 0.361], ["H", 0.1667, 0.6667, 0.3379], ["H", 0.3333, 0.0, 0.3379], ["H", 0.1667, 0.1667, 0.3379], ["H", 0.3333, 0.5, 0.3379], ["H", 0.5, 0.8333, 0.3379], ["H", 0.5, 0.3333, 0.3379], ["H", 0.6667, 0.6667, 0.3379], ["H", 0.8333, 0.0, 0.3379], ["H", 0.6667, 0.1667, 0.3379], ["H", 0.8333, 0.5, 0.3379], ["H", 0.0, 0.8333, 0.3379], ["H", 0.0, 0.3333, 0.3379], ["Si", 0.0009, 0.4997, 0.9998], ["Si", 0.1684, 0.828, 0.9982], ["Si", 0.0054, 0.0019, 0.999], ["Si", 0.1673, 0.335, 0.9974], ["Si", 0.3346, 0.6702, 0.0006], ["Si", 0.333, 0.1657, 0.9983], ["Si", 0.4979, 0.5048, 0.9991], ["Si", 0.6722, 0.838, 0.0], ["Si", 0.4985, 0.0025, 0.9989], ["Si", 0.6684, 0.3344, 0.0087], ["Si", 0.8296, 0.6736, 0.0007], ["Si", 0.834, 0.1607, 0.0026], ["C", 0.1653, 0.6645, 0.0147], ["C", 0.332, 0.9999, 0.0128], ["C", 0.1698, 0.17, 0.0126], ["C", 0.3324, 0.5004, 0.0132], ["C", 0.5046, 0.8386, 0.0131], ["C", 0.5003, 0.3351, 0.0126], ["C", 0.6638, 0.6681, 0.014], ["C", 0.8381, 0.9992, 0.015], ["C", 0.6679, 0.1669, 0.0144], ["C", 0.8338, 0.5052, 0.0131], ["C", 0.002, 0.8331, 0.0127], ["C", 0.9993, 0.3319, 0.013], ["Si", 0.1666, 0.6662, 0.0544], ["Si", 0.3318, 0.9989, 0.0536], ["Si", 0.1668, 0.1669, 0.0535], ["Si", 0.3328, 0.5, 0.0538], ["Si", 0.5006, 0.8341, 0.0539], ["Si", 0.4989, 0.3334, 0.0549], ["Si", 0.6656, 0.6676, 0.0545], ["Si", 0.8349, 0.9996, 0.0548], ["Si", 0.6663, 0.1656, 0.0555], ["Si", 0.8344, 0.502, 0.0552], ["Si", 0.0009, 0.8338, 0.0538], ["Si", 0.0013, 0.3333, 0.054], ["C", 0.1667, 0.5, 0.0679], ["C", 0.3333, 0.8333, 0.0679], ["C", 0.1667, 1.0, 0.0679], ["C", 0.3333, 0.3333, 0.0679], ["C", 0.5, 0.6667, 0.0679], ["C", 0.5, 0.1667, 0.0679], ["C", 0.6667, 0.5, 0.0679], ["C", 0.8333, 0.8333, 0.0679], ["C", 0.6667, 1.0, 0.0679], ["C", 0.8333, 0.3333, 0.0679], ["C", 0.0, 0.6667, 0.0679], ["C", 0.0, 0.1667, 0.0679], ["Si", 0.1667, 0.5, 0.1088], ["Si", 0.3333, 0.8333, 0.1088], ["Si", 0.1667, 1.0, 0.1088], ["Si", 0.3333, 0.3333, 0.1088], ["Si", 0.5, 0.6667, 0.1088], ["Si", 0.5, 0.1667, 0.1088], ["Si", 0.6667, 0.5, 0.1088], ["Si", 0.8333, 0.8333, 0.1088], ["Si", 0.6667, 1.0, 0.1088], ["Si", 0.8333, 0.3333, 0.1088], ["Si", 0.0, 0.6667, 0.1088], ["Si", 0.0, 0.1667, 0.1088], ["C", 0.1667, 0.6667, 0.1225], ["C", 0.3333, 0.0, 0.1225], ["C", 0.1667, 0.1667, 0.1225], ["C", 0.3333, 0.5, 0.1225], ["C", 0.5, 0.8333, 0.1225], ["C", 0.5, 0.3333, 0.1225], ["C", 0.6667, 0.6667, 0.1225], ["C", 0.8333, 0.0, 0.1225], ["C", 0.6667, 0.1667, 0.1225], ["C", 0.8333, 0.5, 0.1225], ["C", 0.0, 0.8333, 0.1225], ["C", 0.0, 0.3333, 0.1225], ["Si", 0.1667, 0.6667, 0.1633], ["Si", 0.3333, 0.0, 0.1633], ["Si", 0.1667, 0.1667, 0.1633], ["Si", 0.3333, 0.5, 0.1633], ["Si", 0.5, 0.8333, 0.1633], ["Si", 0.5, 0.3333, 0.1633], ["Si", 0.6667, 0.6667, 0.1633], ["Si", 0.8333, 0.0, 0.1633], ["Si", 0.6667, 0.1667, 0.1633], ["Si", 0.8333, 0.5, 0.1633], ["Si", 0.0, 0.8333, 0.1633], ["Si", 0.0, 0.3333, 0.1633], ["C", 1.0, 0.5, 0.1768], ["C", 0.1667, 0.8333, 0.1768], ["C", 0.0, 0.0, 0.1768], ["C", 0.1667, 0.3333, 0.1768], ["C", 0.3333, 0.6667, 0.1768], ["C", 0.3333, 0.1667, 0.1768], ["C", 0.5, 0.5, 0.1768], ["C", 0.6667, 0.8333, 0.1768], ["C", 0.5, 1.0, 0.1768], ["C", 0.6667, 0.3333, 0.1768], ["C", 0.8333, 0.6667, 0.1768], ["C", 0.8333, 0.1667, 0.1768], ["Si", 1.0, 0.5, 0.2177], ["Si", 0.1667, 0.8333, 0.2177], ["Si", 0.0, 0.0, 0.2177], ["Si", 0.1667, 0.3333, 0.2177], ["Si", 0.3333, 0.6667, 0.2177], ["Si", 0.3333, 0.1667, 0.2177], ["Si", 0.5, 0.5, 0.2177], ["Si", 0.6667, 0.8333, 0.2177], ["Si", 0.5, 1.0, 0.2177], ["Si", 0.6667, 0.3333, 0.2177], ["Si", 0.8333, 0.6667, 0.2177], ["Si", 0.8333, 0.1667, 0.2177], ["C", 0.1667, 0.6667, 0.2313], ["C", 0.3333, 0.0, 0.2313], ["C", 0.1667, 0.1667, 0.2313], ["C", 0.3333, 0.5, 0.2313], ["C", 0.5, 0.8333, 0.2313], ["C", 0.5, 0.3333, 0.2313], ["C", 0.6667, 0.6667, 0.2313], ["C", 0.8333, 0.0, 0.2313], ["C", 0.6667, 0.1667, 0.2313], ["C", 0.8333, 0.5, 0.2313], ["C", 0.0, 0.8333, 0.2313], ["C", 0.0, 0.3333, 0.2313], ["H", 0.1667, 0.6667, 0.2544], ["H", 0.3333, 0.0, 0.2544], ["H", 0.1667, 0.1667, 0.2544], ["H", 0.3333, 0.5, 0.2544], ["H", 0.5, 0.8333, 0.2544], ["H", 0.5, 0.3333, 0.2544], ["H", 0.6667, 0.6667, 0.2544], ["H", 0.8333, 0.0, 0.2544], ["H", 0.6667, 0.1667, 0.2544], ["H", 0.8333, 0.5, 0.2544], ["H", 0.0, 0.8333, 0.2544], ["H", 0.0, 0.3333, 0.2544], ["La", 0.7929, 0.5039, 0.8179], ["B", 0.2214, 0.7034, 0.9519], ["O", 0.6049, 0.2442, 0.7182], ["B", 0.5294, 0.5707, 0.7978], ["N", 0.8451, 0.725, 0.6279], ["O", 0.4968, 0.5048, 0.964], ["O", 0.1615, 0.3356, 0.9621], ["B", 0.0226, 0.7814, 0.7095], ["O", 0.9182, 0.9001, 0.8504], ["O", 0.9861, 0.7453, 0.8061], ["La", 0.7659, 0.5288, 0.6612], ["O", 0.9101, 0.4418, 0.6843], ["O", 0.5539, 0.4209, 0.6985], ["N", 0.7066, 0.8564, 0.9626], ["N", 0.1739, 0.8033, 0.9616], ["O", 0.5464, 0.2923, 0.8197], ["O", 0.336, 0.6669, 0.6285], ["La", 0.8707, 0.8989, 0.7977], ["N", 0.7294, 0.0379, 0.9215], ["La", 0.3223, 0.3552, 0.6647], ["B", 0.2802, 0.0049, 0.7018], ["B", 0.1067, 0.5477, 0.8428], ["O", 0.6799, 0.8262, 0.6259], ["N", 0.2176, 0.6828, 0.8482], ["O", 0.6672, 0.6557, 0.81], ["La", 0.2715, 0.2203, 0.7985], ["N", 0.4853, 0.8929, 0.8405], ["La", 0.9334, 0.3096, 0.9299], ["La", 0.859, 0.4266, 0.7327], ["O", 0.1905, 0.6589, 0.9223], ["B", 0.6429, 0.9586, 0.8433], ["B", 0.6534, 0.94, 0.8984], ["O", 0.1526, 0.328, 0.629], ["O", 0.0037, 0.7295, 0.6813], ["O", 0.8118, 0.1287, 0.9676], ["La", 0.3451, 0.544, 0.9269], ["B", 0.502, 0.2766, 0.7084], ["O", 0.0743, 0.1433, 0.6785], ["O", 0.4997, 0.4876, 0.9012], ["O", 0.0305, 0.1658, 0.8092], ["O", 0.294, 0.0009, 0.8089], ["N", 0.3263, 0.6772, 0.9647], ["La", 0.5428, 0.0886, 0.8013], ["La", 0.31, 0.5651, 0.7395], ["O", 0.4363, 0.9479, 0.7611], ["O", 0.5049, 0.4954, 0.6294], ["La", 0.1527, 0.6366, 0.6618], ["O", 0.9863, 0.4954, 0.628], ["O", 0.518, 0.5833, 0.7677], ["La", 0.6902, 0.7175, 0.8721], ["La", 0.0725, 0.9455, 0.6556], ["O", 0.4386, 0.1796, 0.9048], ["La", 0.46, 0.3241, 0.8629], ["O", 0.5126, 0.0266, 0.9645], ["O", 0.3278, 0.9258, 0.6852], ["N", 0.9936, 0.4218, 0.8366], ["La", 0.1671, 0.1145, 0.9271], ["La", 0.1359, 0.9023, 0.849], ["La", 0.9764, 0.683, 0.9258], ["O", 0.7228, 0.0135, 0.8181], ["B", 0.7391, 0.9987, 0.9498], ["O", 0.8063, 0.9253, 0.7471], ["La", 0.979, 0.1534, 0.8579], ["O", 0.9002, 0.2303, 0.7282], ["O", 0.667, 0.0477, 0.6816], ["O", 0.5223, 0.8093, 0.9027], ["O", 0.1075, 0.5662, 0.7575], ["La", 0.922, 0.2388, 0.668], ["La", 0.0045, 0.3392, 0.7866], ["O", 0.1032, 0.2756, 0.9024], ["O", 0.0969, 0.0117, 0.7717], ["O", 0.9826, 0.4926, 0.9654], ["O", 0.4151, 0.4758, 0.8146], ["La", 0.1722, 0.8394, 0.7693], ["O", 0.496, 0.9754, 0.6271], ["N", 0.1372, 0.9259, 0.7149], ["O", 0.806, 0.4291, 0.9197], ["O", 0.1613, 0.8252, 0.6273], ["O", 0.0132, 0.0002, 0.9641], ["O", 0.7774, 0.317, 0.7801], ["O", 0.1977, 0.3276, 0.7578], ["La", 0.6433, 0.0221, 0.7318], ["O", 0.3476, 0.1795, 0.9632], ["N", 0.7157, 0.979, 0.8699], ["O", 0.2681, 0.5226, 0.6886], ["B", 0.3572, 0.7807, 0.8445], ["O", 0.6627, 0.329, 0.6283], ["La", 0.6896, 0.6996, 0.726], ["La", 0.5277, 0.8044, 0.6656], ["B", 0.7513, 0.7659, 0.6426], ["O", 0.822, 0.1434, 0.6262], ["O", 0.3163, 0.1527, 0.6299], ["La", 0.5808, 0.3717, 0.935], ["O", 0.8087, 0.6834, 0.9649], ["O", 0.7256, 0.5318, 0.8618], ["O", 0.9227, 0.6941, 0.7301], ["O", 0.2166, 0.1579, 0.8511], ["O", 0.151, 0.9071, 0.9015], ["O", 0.796, 0.7739, 0.9201], ["N", 0.7296, 0.7522, 0.6729], ["B", 0.7673, 0.7762, 0.9486], ["La", 0.3972, 0.947, 0.9217], ["N", 0.3567, 0.1652, 0.7007], ["La", 0.0548, 0.1113, 0.7308], ["La", 0.521, 0.1342, 0.6608], ["O", 0.5241, 0.7719, 0.7163]]}, "definitions": "The barrier for holes is the channel's valence edge less the insulator's, and that for electrons is the insulator's conduction edge less the channel's. By our own rule, the glass's valence edge passes over one filled level for every 20 anions, which in oxides usually puts it 0.2 to 0.7 eV under the highest, and with nitrogen can put it further. Its conduction edge passes over up to as many empty levels that are spread over fewer than ten atoms.", "run_times": ["r²SCAN and HSE06 on the channel's crystal (8 atoms): 8 s on 16 vCPUs (Intel Xeon).", "melt, quench and vibrations of the glass with PET-MAD, 6 runs (104 atoms): 1,012 to 1,452 s each on 4 vCPUs (Intel Xeon).", "r²SCAN relaxation of the glass in the DFT code, 6 runs (104 atoms): 184 to 1,135 s each on 16 vCPUs (AMD EPYC, Intel Xeon).", "levels of the glass in the DFT code, once with HSE06 and twice with dielectric-dependent PBE0, 6 runs (104 atoms): 271 to 829 s each on 16 vCPUs (AMD EPYC, Intel Xeon).", "melt and quench of the insulator on the channel with PET-MAD, 10 runs (274 atoms): 1,111 to 4,411 s each on 16 vCPUs (AMD EPYC).", "r²SCAN relaxation of the stack in the DFT code, 10 runs (370 atoms): 212 to 639 s each on 16 vCPUs (AMD EPYC, Intel Xeon)."]}